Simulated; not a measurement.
{"step": "CpH* → (Cp)* + H*", "abbreviations": {"CpH": "cyclopentadiene, C5H6", "Cp": "cyclopentadienyl, C5H5"}, "face": "γ-TiAl(110)", "about": "Part of a network of reactions for the thermal atomic layer deposition of TiAl on itself. The slab was cut from the crystal at rev-vdW-DF2's lattice (a = 2.808, c = 4.064 Å), and is 8.4 Å thick, with its lowest 57% of atoms held and Al outermost. Its indices are those of the usual four-atom cell, whose a is √2 times that one. In rev-vdW-DF2 it had the lowest surface energy, by only 1 to 3%, of 8 endings of 5 low-index faces that aren't polar, each in its smallest cell, at chemical potentials midway between those of the film's equilibria with its two neighbouring solids. In rev-vdW-DF2's tests of this slab with Cl, CO and an adatom, a finer k-mesh than the energies' moved an energy of adsorption by up to 0.02 eV (1.3%), a wider cell (where the site was the same) by 0.02 eV (1.4%), and more held layers by 0.09 eV (6.0%), where the percentages are of those energies' mean size. The film is taken to be this form of the crystal, though it may grow in another, or be amorphous. The clean slab has no moment in rev-vdW-DF2, but r²SCAN+rVV10 has a magnetic state that is 5 meV an atom lower, which isn't used.", "method": "Plane-wave PAW DFT in our DFT code. rev-vdW-DF2 made the structures and vibrations, from starts that learned potentials proposed, and r²SCAN+rVV10, optB88-vdW and RPBE are single points on those structures. optB88-vdW is close kin to rev-vdW-DF2, so their agreement shows little, and RPBE has no dispersion, so it binds large fragments too weakly. A star marks what is adsorbed. Each fragment is alone in its cell on a clean face, where a film that grows is crowded and rough. Energies are electronic, with no zero-point energy unless they say so. The slab is Al48Ti36, with its lowest 48 atoms held, in a cell of 1.37 nm² by 25 Å, with a dipole correction. Its k-mesh is 2×2 shifted for structures and 3×3 for energies, which are extrapolated from a Gaussian smearing of 0.2 eV. Each energy had a search for lower electronic states. rev-vdW-DF2's also tested for a magnet, and the other methods have spin only where it found one. Wavenumbers are with the slab held still, so by the reduced mass the stretch of a bond to one of its atoms is too low, by up to about half where that atom is much the lighter. Reactants and products are each at their lowest found, and apart, from runs that aren't among those timed here. Free molecules and solids were relaxed in rev-vdW-DF2 too, in cells and meshes of their own, and each method has one cutoff for them and the slab. Atoms count as bonded within 1.22 times the sum of their covalent radii plus 0.1 Å, and hollows of different stacking aren't told apart.", "search": "The learned potential PET-MAD began 18 scans and 40 guesses with the bonds half made, and refined the lowest, which it also tried at 24 other places. Another learned potential climbed from 32 copies of the lowest tops. DFT tried 2 of the lowest paths, and a lower one may exist. Moves between sites and conformers are taken to be faster than the step. One calculator jumped between all these structures, which is the likely cause of any warning on its trajectory's energy.", "known_errors": ["Against 15 barriers of small molecules on Ru, Rh, Ir and NiAl, derived from measurements (three are those of functionals that match molecular beams, one of them RPBE), the mean absolute error was 0.41 eV (46% of the mean size) in rev-vdW-DF2, 0.50 (55%) in r²SCAN+rVV10, 0.35 (39%) in optB88-vdW and 0.16 (18%) in RPBE. On average rev-vdW-DF2 put the 7 from the gas 0.56 eV (77%) too low, the 5 splittings on the surface 0.29 eV (31%) too low and the 3 recombinations 0.28 eV (22%) too high. In rev-vdW-DF2, 29 differences between them of over 0.2 eV (0.87 on average) were 58% off, and 86% had the right sign. So rev-vdW-DF2 missed our pass mark (0.2 eV and 25%, with differences under 50% off and 85% right in sign). RPBE met it. Trends between faces are barely tested. No measured case had a halogen, a precursor or a large ligand, or was on Mo or a silicide.", "A random 162 steps were searched again on PET-MAD alone, about three times as hard and from another seed. In rev-vdW-DF2 its top was over 0.1 eV lower (about 14% of a typical barrier) in 24, and that much higher in 11. Only 10 of the lower ones were converged saddles that lead to the products, and those were at most 0.5 eV lower.", "As a test of the program alone, VASP made r²SCAN+rVV10 single points on the same structures for 1099 steps of smaller fragments without spin. Its barriers differed from our DFT code's by a mean 0.004 eV (0.6% of their mean size), and by at most 0.03."], "outcome": "The top is a saddle that was converged on DFT's forces, with a negative curvature along its mode. DFT relaxations from its two sides gave the structures before and after it. Those could stop at 0.05 eV/Å, so either may be a shelf and no true minimum.", "top_above_the_reactants_eV": {"rev-vdW-DF2": 0.67, "r²SCAN+rVV10": 0.68, "optB88-vdW": 0.75, "RPBE": 0.74, "range": "0.08 eV, 11% of their mean size (0.08 eV without RPBE)"}, "top_above_the_free_molecule_eV": {"rev-vdW-DF2": 0.02, "r²SCAN+rVV10": 0.01, "optB88-vdW": 0.06, "RPBE": 0.9, "range": "0.89 eV, 360% of their mean size (0.05 eV without RPBE)", "signs": "too near zero to tell"}, "reaction_energy_eV": {"rev-vdW-DF2": -0.6, "r²SCAN+rVV10": -0.64, "optB88-vdW": -0.59, "RPBE": -0.52, "range": "0.12 eV, 20% of their mean size (0.05 eV without RPBE)", "signs": "agree"}, "rates": {"about": "By transition-state theory, at kT/h over the highest in free energy of the top and the two sides, with no tunnelling, diffusion or count of equivalent paths. Where two fragments meet, a constant is per site, and is to be multiplied by both coverages. The adsorbate's atoms vibrate harmonically on a rigid slab, with imaginary modes and those under 50 cm⁻¹ raised to that, which understates the entropy of what is loosely bound.", "°C": [200, 300, 400], "forward": {"rev-vdW-DF2_zero_point_change_to_the_top_eV": -0.18, "rev-vdW-DF2_prefactor_over_the_top_at_300_°C_per_s": "1.9e+13", "log10_rate_constant_per_s": {"rev-vdW-DF2": [7.9, 8.9, 9.7], "r²SCAN+rVV10": [7.8, 8.8, 9.6], "optB88-vdW": [7.1, 8.3, 9.1], "RPBE": [7.2, 8.3, 9.2], "range": [0.8, 0.6, 0.6], "range_without_RPBE": [0.8, 0.6, 0.6]}}, "backward": {"rev-vdW-DF2_zero_point_change_to_the_top_eV": -0.07, "rev-vdW-DF2_prefactor_over_the_top_at_300_°C_per_s": "1.1e+13", "log10_rate_constant_per_s": {"rev-vdW-DF2": [0.2, 2.5, 4.1], "r²SCAN+rVV10": [-0.5, 1.9, 3.6], "optB88-vdW": [-0.5, 1.9, 3.6], "RPBE": [0.3, 2.6, 4.2], "range": [0.8, 0.7, 0.6], "range_without_RPBE": [0.7, 0.6, 0.5]}}, "from_the_gas": {"about": "Of an ideal gas that is trapped at every collision, and then either leaves or takes this step, on 15 sites a nm².", "collisions_per_site_and_s_at_10_Pa": [9900.0, 9000.0, 8300.0], "log10_chance_per_collision": {"rev-vdW-DF2": [-2.6, -2.6, -2.6], "r²SCAN+rVV10": [-2.5, -2.6, -2.6], "optB88-vdW": [-3.0, -3.0, -2.9], "RPBE": [-12.0, -10.4, -9.2], "range": [9.5, 7.8, 6.6], "range_without_RPBE": [0.5, 0.4, 0.3]}}}, "in_rev-vdW-DF2": {"apart": {"CpH*": "C to 1 Al (×2)", "(Cp)*": "C to 1 Al (×2)", "H*": "H to 1 Al and 2 Ti"}, "along_the_path": {"before": {"eV_against_the_top_on_the_structures_mesh": -0.65, "parting_C7–H8_Å": 1.1, "bonded": "no bond to the slab"}, "top": {"eV_against_the_top_on_the_structures_mesh": 0.0, "parting_C7–H8_Å": 1.46, "bonded": "C to 1 Al"}, "after": {"eV_against_the_top_on_the_structures_mesh": -1.05, "parting_C7–H8_Å": 2.65, "bonded": "C to 1 Al (×2); H to 2 Al and 1 Ti"}}, "at_the_top": {"bonds_to_the_slab_Å": {"C1–Al(s)": [2.51]}, "own_bonds_Å": {"C1–C3": 1.45, "C3–C5": 1.39, "C5–C7": 1.45, "C1–C10": 1.4, "C7–C10": 1.44}, "bader_charge_e": -0.59, "bader_charges_e": {"C1": -0.21, "C3": -0.16, "C5": -0.13, "C7": -0.08, "C10": -0.1}, "work_function_eV": {"clean": 4.29, "with_it": 4.04}, "largest_move_of_a_slab_atom_Å": 0.12, "wavenumbers_cm-1": "1171i 31 68 74 138 171 198 516 530 660 690 785 808 817 828 858 873 967 999 1006 1043 1055 1110 1244 1322 1351 1420 1458 3106 3114 3123 3130 3138", "structure_Å": "C1 0.00 0.00 2.45; H2 -0.84 -0.69 2.48; C3 -0.12 1.45 2.47; H4 -1.06 2.00 2.48; C5 1.16 1.99 2.61; H6 1.42 3.04 2.70; C7 2.11 0.90 2.49; H8 2.15 0.92 1.03; H9 3.17 0.98 2.74; C10 1.35 -0.32 2.59; H11 1.78 -1.32 2.62; Al(s) 0.56 -0.62 0.08"}}, "notes": ["In RPBE the reactant lies above the free molecule at this structure, so that method's rates here mean little.", "No barrier was sought between the gas and its adsorbed state."], "run_times": ["a search for a fragment's poses with the learned potential PET-MAD (95 atoms): 888 s on 16 vCPUs (Intel Xeon).", "a search for a step's saddles with the learned potential PET-MAD (95 atoms): 1,136 s on 16 vCPUs (Intel Xeon).", "rev-vdW-DF2 search for a saddle and its ends in our DFT code, with the learned potential PET-MAD choosing the steps, 2 runs (95 atoms): 408 to 457 s each on 16 vCPUs (AMD EPYC).", "rev-vdW-DF2 relaxation of a slab in our DFT code (84 atoms): 24 s on 16 vCPUs (AMD EPYC).", "rev-vdW-DF2 single point on a slab in our DFT code, with a search for lower electronic states, 3 runs (84 to 95 atoms): 22 to 428 s each on 16 vCPUs (AMD EPYC, Intel Xeon).", "r²SCAN+rVV10 single point on a slab in our DFT code, with a search for lower electronic states, 2 runs (84 to 95 atoms): 85 to 439 s each on 16 vCPUs (AMD EPYC, Intel Xeon).", "optB88-vdW single point on a slab in our DFT code, with a search for lower electronic states, 2 runs (84 to 95 atoms): 35 to 43 s each on 16 vCPUs (AMD EPYC).", "RPBE single point on a slab in our DFT code, with a search for lower electronic states, 2 runs (84 to 95 atoms): 26 to 56 s each on 16 vCPUs (AMD EPYC, Intel Xeon).", "searches for saddles and their ends with a learned potential, and not DFT (95 atoms): 16 s on one shared H100.", "rev-vdW-DF2 force constants of an adsorbate by finite differences in our DFT code, 2 runs (95 atoms): 576 to 589 s each on 16 vCPUs (AMD EPYC)."]}